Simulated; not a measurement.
{"formula": "Ti", "space_group": "Cmcm", "property": "orbital make-up of the electronic states", "method": {"name": "r²SCAN, with Löwdin's projections of the states", "program": "our DFT code", "known_error": "In our tests on 61 crystals, our DFT code and VASP agreed within 0.05 eV on a centre and 1 point on a share nine times in ten, but another choice of orbitals often changes a share by 10 to 60% of itself, and typically moves a centre by 0.1 eV, or by 0.3 for an early metal's d and 0.7 for a metal's p."}, "notes": ["Our DFT code projects the states on free atoms' orbitals, made orthogonal by Löwdin's method, and our own script averages over energy, so counts and shares are approximate.", "A shell's centre is the mean energy of the middle 80% of its filled states, over all its element's atoms, and its marks are the means around their 10% and 90% points. Its count includes its share of the bonds, so a formally empty shell has one too.", "Energies are from the Fermi level, and states are counted down to −17 eV. A shell may have gaps between its marks, so its centre is a mean and needn't be a level. Weight in a distant band can pull a mark far out, and the centre too.", "Densities of states are of both spins, and are converged to about 5%, except beside narrow peaks and in dips. Those at the Fermi level are averaged over about 0.1 eV, so beside a steep edge they take in its tail.", "The rest of the states lies in shells that aren't named, such as most elements' outer s, or in no orbital, as between the atoms. Most metals' empty p shells aren't projected on, so their neighbours' counts and shares take in part of that weight."], "caution": "The crystal's structure or ground state is in some doubt; see the notes after the results.", "values": {"filled_shells": {"Ti 3d": {"electrons_per_atom": 3.0, "centre_eV": -1.27, "lower_mark_eV": -2.5, "upper_mark_eV": -0.3}}, "states_at_the_fermi_level_per_eV_per_atom": 0.99, "mean_states_per_eV_per_atom_in_ranges_from_the_fermi_level": {"−1.5 to 0 eV": 1.33, "−0.3 to 0 eV": 0.92, "0 to 0.3 eV": 1.13, "0 to 1.5 eV": 1.53}, "shares_at_the_fermi_level_percent": {"Ti 3d": 87, "the rest": 13}, "states_at_the_fermi_level_per_eV_per_atom_of_its_element": {"Ti 3d": 0.86}}, "structure": {"cell": {"a": 2.811, "b": 10.767, "c": 4.56}, "sites": [["Ti", "4c", 0, 0.0631, 0.25], ["Ti", "4c", 0, 0.3178, 0.25]], "relaxed_in": "r²SCAN", "starting_structure": "a calculated one from the Alexandria database"}, "ground_state": {"method": "r²SCAN", "program": "our DFT code", "energy_above_hull_meV_per_atom": 29, "magnetic_order": "ferrimagnetic"}, "notes_on_the_results": {"notes": ["Within 1.5 eV of the Fermi level the density of states, per eV and atom and averaged over about 0.1 eV, is highest (2.25) at +0.90 eV. Within 1.5 eV of the Fermi level it is lowest (0.85) at −0.10 eV.", "The remaining notes are on the crystal's structure and ground state.", "The crystal lies 29 meV per atom above another structure of this formula, one from the Materials Project in space group P6/mmm.", "DFT often gives a metal weak moments that the real one lacks, so this one's may not be real."]}, "run_times": {"this_property": ["Our DFT code, r²SCAN single point with density of states (4 atoms, 1,352 k-points, 8,640-point k-mesh for the density of states, spin-polarised): 34 s on 16 vCPUs (AMD EPYC)."]}}